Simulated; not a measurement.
{"step": "NHN* → N2* + H*", "face": "Ru(10-11)", "about": "Part of a network of reactions for the thermal atomic layer deposition of Ru on itself. The slab was cut from the crystal at rev-vdW-DF2's lattice (a = 2.711, c = 4.276 Å), and is 6.5 Å thick, with its lowest 50% of atoms held. In rev-vdW-DF2 its surface energy is 10% above that of the lowest face that was tried, (0001). In rev-vdW-DF2's tests of this slab with Cl, CO and an adatom, a finer k-mesh than the energies' moved an energy of adsorption by up to 0.02 eV (1.0%), a wider cell (where the site was the same) by 0.008 eV (0.4%), and more held layers by 0.09 eV (4.8%), where the percentages are of those energies' mean size.", "method": "Plane-wave PAW DFT in our DFT code. rev-vdW-DF2 made the structures and vibrations, from starts that learned potentials proposed, and r²SCAN+rVV10, optB88-vdW and RPBE are single points on those structures. optB88-vdW is close kin to rev-vdW-DF2, so their agreement shows little, and RPBE has no dispersion, so it binds large fragments too weakly. A star marks what is adsorbed. Each fragment is alone in its cell on a clean face, where a film that grows is crowded and rough. Energies are electronic, with no zero-point energy unless they say so. The slab is Ru56, with its lowest 28 atoms held, in a cell of 0.93 nm² by 22.5 Å, with a dipole correction. Its k-mesh is 2×2 shifted for structures and 3×3 for energies, which are extrapolated from a Gaussian smearing of 0.2 eV. Each energy had a search for lower electronic states. rev-vdW-DF2's also tested for a magnet, and the other methods have spin only where it found one. Wavenumbers are with the slab held still, so by the reduced mass the stretch of a bond to one of its atoms is too low, by up to about half where that atom is much the lighter. Reactants and products are each at their lowest found, and apart, from runs that aren't among those timed here. Atoms count as bonded within 1.22 times the sum of their covalent radii plus 0.1 Å, and hollows of different stacking aren't told apart.", "search": "The learned potential PET-MAD began 18 scans and 40 guesses with the bonds half made, and refined the lowest, which it also tried at 24 other places. Another learned potential climbed from 32 copies of the lowest tops. DFT tried 2 of the lowest paths, and a lower one may exist. Moves between sites and conformers are taken to be faster than the step. One calculator jumped between all these structures, which is the likely cause of any warning on its trajectory's energy.", "known_errors": ["Against 15 barriers of small molecules on Ru, Rh, Ir and NiAl, derived from measurements (three are those of functionals that match molecular beams, one of them RPBE), the mean absolute error was 0.41 eV (46% of the mean size) in rev-vdW-DF2, 0.50 (55%) in r²SCAN+rVV10, 0.35 (39%) in optB88-vdW and 0.16 (18%) in RPBE. On average rev-vdW-DF2 put the 7 from the gas 0.56 eV (77%) too low, the 5 splittings on the surface 0.29 eV (31%) too low and the 3 recombinations 0.28 eV (22%) too high. In rev-vdW-DF2, 29 differences between them of over 0.2 eV (0.87 on average) were 58% off, and 86% had the right sign. So rev-vdW-DF2 missed our pass mark (0.2 eV and 25%, with differences under 50% off and 85% right in sign). RPBE met it. Trends between faces are barely tested. No measured case had a halogen, a precursor or a large ligand, or was on Mo or a silicide.", "A random 162 steps were searched again on PET-MAD alone, about three times as hard and from another seed. In rev-vdW-DF2 its top was over 0.1 eV lower (about 14% of a typical barrier) in 24, and that much higher in 11. Only 10 of the lower ones were converged saddles that lead to the products, and those were at most 0.5 eV lower.", "As a test of the program alone, VASP made r²SCAN+rVV10 single points on the same structures for 1099 steps of smaller fragments without spin. Its barriers differed from our DFT code's by a mean 0.004 eV (0.6% of their mean size), and by at most 0.03."], "outcome": "The top is a saddle that was converged on DFT's forces, with a negative curvature along its mode. DFT relaxations from its two sides gave the structures before and after it. Those could stop at 0.05 eV/Å, so either may be a shelf and no true minimum.", "top_above_the_reactants_eV": {"rev-vdW-DF2": 0.85, "r²SCAN+rVV10": 0.87, "optB88-vdW": 0.88, "RPBE": 0.84, "range": "0.04 eV, 5% of their mean size (0.03 eV without RPBE)"}, "reaction_energy_eV": {"rev-vdW-DF2": -0.3, "r²SCAN+rVV10": -0.37, "optB88-vdW": -0.27, "RPBE": -0.3, "range": "0.10 eV, 32% of their mean size (0.10 eV without RPBE)", "signs": "agree"}, "rates": {"about": "By transition-state theory, at kT/h over the highest in free energy of the top and the two sides, with no tunnelling, diffusion or count of equivalent paths. Where two fragments meet, a constant is per site, and is to be multiplied by both coverages. The adsorbate's atoms vibrate harmonically on a rigid slab, with imaginary modes and those under 50 cm⁻¹ raised to that, which understates the entropy of what is loosely bound.", "°C": [200, 300, 400], "forward": {"rev-vdW-DF2_zero_point_change_to_the_top_eV": -0.18, "rev-vdW-DF2_prefactor_over_the_top_at_300_°C_per_s": "1.5e+13", "log10_rate_constant_per_s": {"rev-vdW-DF2": [6.0, 7.3, 8.2], "r²SCAN+rVV10": [5.8, 7.1, 8.1], "optB88-vdW": [5.7, 7.0, 8.0], "RPBE": [6.0, 7.3, 8.3], "range": [0.3, 0.3, 0.3], "range_without_RPBE": [0.3, 0.3, 0.2]}}, "backward": {"rev-vdW-DF2_zero_point_change_to_the_top_eV": -0.02, "rev-vdW-DF2_prefactor_over_the_top_at_300_°C_per_s": "1.0e+13", "log10_rate_constant_per_s": {"rev-vdW-DF2": [1.0, 3.2, 4.7], "r²SCAN+rVV10": [0.1, 2.4, 4.0], "optB88-vdW": [1.0, 3.1, 4.6], "RPBE": [1.1, 3.2, 4.7], "range": [1.0, 0.8, 0.7], "range_without_RPBE": [0.9, 0.8, 0.7]}}}, "in_rev-vdW-DF2": {"apart": {"NHN*": "N to 2 Ru (×2)", "H*": "H to 3 Ru", "N2*": "N to 2 Ru (×2)"}, "along_the_path": {"before": {"eV_against_the_top_on_the_structures_mesh": -0.83, "parting_N2–H3_Å": 1.03, "bonded": "N to 2 Ru (×2)"}, "top": {"eV_against_the_top_on_the_structures_mesh": 0.0, "parting_N2–H3_Å": 1.44, "bonded": "N to 2 Ru (×2); H to 1 Ru"}, "after": {"eV_against_the_top_on_the_structures_mesh": -1.07, "parting_N2–H3_Å": 2.84, "bonded": "N to 2 Ru (×2); H to 3 Ru"}}, "at_the_top": {"bonds_to_the_slab_Å": {"N1–Ru(s)": [2.0, 2.01], "N2–Ru(s)": [2.02, 2.17], "H3–Ru(s)": [1.72]}, "own_bonds_Å": {"N1–N2": 1.3}, "bader_charge_e": -0.84, "bader_charges_e": {"N1": -0.49, "N2": -0.45, "H3": 0.1}, "work_function_eV": {"clean": 5.2, "with_it": 5.24}, "d_band_centre_of_the_bonded_atoms_when_clean_eV": -1.38, "largest_move_of_a_slab_atom_Å": 0.11, "wavenumbers_cm-1": "1157i 239 341 387 435 447 718 1081 1621", "structure_Å": "N1 0.00 0.00 1.21; N2 -0.08 -1.29 1.34; H3 1.21 -1.91 1.47; Ru(s) 1.23 0.74 -0.19; Ru(s) -1.45 0.79 0.07; Ru(s) 1.23 -1.98 -0.25; Ru(s) -1.47 -2.05 0.07"}}, "run_times": ["a search for a fragment's poses with the learned potential PET-MAD (59 atoms): 104 s on 16 vCPUs (AMD EPYC).", "a search for a step's saddles with the learned potential PET-MAD (59 atoms): 667 s on 16 vCPUs (AMD EPYC).", "rev-vdW-DF2 search for a saddle and its ends in our DFT code, with the learned potential PET-MAD choosing the steps (59 atoms): 521 s on 16 vCPUs (AMD EPYC).", "rev-vdW-DF2 relaxation of a slab in our DFT code (56 atoms): 27 s on 16 vCPUs (AMD EPYC).", "rev-vdW-DF2 single point on a slab in our DFT code, with a search for lower electronic states, 3 runs (56 to 59 atoms): 19 to 218 s each on 16 vCPUs (AMD EPYC).", "r²SCAN+rVV10 single point on a slab in our DFT code, with a search for lower electronic states, 2 runs (56 to 59 atoms): 123 to 134 s each on 16 vCPUs (AMD EPYC).", "optB88-vdW single point on a slab in our DFT code, with a search for lower electronic states, 2 runs (56 to 59 atoms): 37 to 45 s each on 16 vCPUs (AMD EPYC).", "RPBE single point on a slab in our DFT code, with a search for lower electronic states, 2 runs (56 to 59 atoms): 58 to 65 s each on 16 vCPUs (Intel Xeon).", "searches for saddles and their ends with a learned potential, and not DFT (59 atoms): 14 s on one shared H100.", "rev-vdW-DF2 force constants of an adsorbate by finite differences in our DFT code (59 atoms): 268 s on 16 vCPUs (AMD EPYC)."]}